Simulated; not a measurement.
{"formula": "Li2O", "space_group": "Fm-3m", "property": "an insulator's quasiparticle gap, as photoemission measures it", "method": {"name": "G₀W₀, starting from the crystal as relaxed in r²SCAN", "program": "dft", "settings": {"start": "PBE"}, "as_run": ["G₀W₀ from PBE, by the DFT code, on the structure that r²SCAN relaxed in the DFT code, with the screening's full dependence on frequency and without spin–orbit coupling or phonons."], "by_quantity": ["band gap, least direct gap: G₀W₀ from PBE"], "in_general": "One step of many-body perturbation theory corrects a starting functional's band edges for screened exchange and correlation. Excitons, phonons and spin–orbit coupling, which usually lower absorption edges, are left out. Started from r²SCAN it averaged 0.1 eV above 24 simple solids' measured gaps, and started from HSE06 0.3, scattering by 0.2. From r²SCAN, shallow filled d levels left gaps too narrow, by 1.4 eV in CuCl and 0.5 in ZnO, probably partly because our basis is incomplete. The DFT code calculates the quasiparticle levels. Our own scripts extrapolate them in plane waves and k-points, interpolate the corrections onto the crystal's denser bands, and for heavy atoms may estimate spin–orbit coupling from its effect in r²SCAN.", "caveats": ["One step of GW depends on its start. From PBE it usually leaves gaps too narrow, most with shallow filled d levels, or where it more than doubles PBE's gap."]}, "notes": ["G₀W₀ from PBE, by the DFT code, on the structure that r²SCAN relaxed in the DFT code, with the screening's full dependence on frequency and without spin–orbit coupling or phonons."], "values": {"band_gap_by_G₀W₀_from_PBE_in_eV": 7.82, "least_direct_gap_by_G₀W₀_from_PBE_in_eV": 8.32, "excess_of_the_least_direct_gap_over_the_band_gap_by_G₀W₀_from_PBE_in_eV": 0.5}, "structure": {"cell": {"a": 4.573}, "sites": [["Li", "8c", 0.25, 0.25, 0.25], ["O", "4a", 0, 0, 0]], "relaxed_in": "r²SCAN", "starting_structure": "a measured one from the Crystallography Open Database"}, "notes_on_the_results": {"notes": ["Band gap by G₀W₀: 7.82 eV, indirect, from Γ to X. The least direct gap is 8.32 eV, at Γ.", "In PBE, G₀W₀'s two edge states lie 5.05 eV apart. With bare exact exchange in place of PBE's exchange and correlation they would lie 14.9 eV apart, so screening takes back 7.1 eV. The quasiparticles' weights Z are 0.78 at the top and 0.85 at the bottom.", "Convergence: 512 k-points, with the screening and the empty bands cut off at 100 eV, give an unconverged 7.11 eV. Extrapolating the mesh, from 128 and 512 points, changes that by 0.00 eV. Extrapolating the basis, by runs with harder PAW files and cutoffs of up to 600 eV on a coarser mesh, changes it by +0.72 eV. The numerical error is about ±0.07 eV, mostly from the basis."], "on_the_method": {"caveats": ["The numerical error is about ±0.07 eV, mostly from the basis."], "uncertainty_of_the_calculation": {"band gap": "0.07 eV"}}}, "run_times": {"this_calculation": ["G₀W₀@PBE quasiparticle energies with their ground state, 6 runs (3 atoms): from 2 s (16 k-points, 60 bands, 100 eV screening cutoff) to 43 s (8×8×8 k-mesh, 60 bands, 100 eV screening cutoff) on 4 vCPUs (AMD EPYC), summing to 93 s.", "r²SCAN single point with band energies (3 atoms, 7×7×7 k-mesh, bands at 25 k-points): 2 s on 4 vCPUs (Intel Xeon).", "Together these used 6.3 vCPU-minutes."]}}